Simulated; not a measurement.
{"formula": "YIn2F4", "space_group": "I4/mmm", "property": "optical response and colour of a metal", "method": {"name": "r²SCAN", "program": "dft", "known_error": "In our tests on 21 metals, its reflectance near 633 nm missed the measured one by 4 percentage points in the median, but by 19 to 28 in copper, TiN and AuAl₂, and in an earlier test by 38 in VN."}, "notes": ["The spectrum is that of independent particles, without local fields or spin–orbit coupling. The free electrons' damping isn't calculated, but taken as 0.1 eV. The transitions between bands are smeared by 0.1 eV, and their lifetimes, which would smooth peaks and dips, are left out.", "The lowest plasmon is taken as the first energy at which ε₁ rises through zero with an ε₂ under 2, or under 5 if that zero is sharp. The strongest peak of energy loss can lie far higher."], "structure": {"cell": {"a": 4.342, "c": 17.954}, "sites": [["Y", "2a", 0, 0, 0], ["In", "4e", 0, 0, 0.2417], ["F", "4c", 0, 0.5, 0], ["F", "4e", 0, 0, 0.1208]], "relaxed_in": "r²SCAN", "starting_structure": "a calculated one from the Alexandria database"}, "values": {"unscreened_plasma_energy_of_free_electrons_eV": 4.65, "least_unscreened_plasma_energy_over_polarisations_eV": 0.04, "polarisation_of_plasmon_and_onset": "across c", "lowest_plasmon_eV": 4.78, "interband_onset_eV": 0.65, "width_of_clear_window_above_plasmon_eV": 4.83, "reflectance_percent": {"450 nm": 60, "550 nm": 60, "633 nm": 61, "650 nm": 61}, "permittivity_at_633_nm": {"ε1": -5.4, "ε2": 1.5}, "interband_ε2": {"0.5 eV": 0.01, "0.75 eV": 3.5, "1 eV": 9.6, "1.25 eV": 7.6, "1.5 eV": 3.0, "2 eV": 1.1, "3 eV": 0.31, "5 eV": 0.14}, "plasmonic_quality_−ε1/ε2_at_633_nm": 3.7, "colour_CIELAB": {"L*": 82, "a*": 0, "b*": 1, "C*": 1}, "sunlight_absorbed_by_an_opaque_piece_percent": 40, "daylight_through_a_10_nm_film_percent": 76, "width_of_hyperbolic_range_eV": 4.27, "absorption_of_a_small_sphere_in_water_um2_per_um3": {"400 to 700 nm": 91, "700 to 1350 nm": 2.5}, "mean_interband_ε2_from_800_to_2500_nm": 5.5}, "ground_state": {"method": "r²SCAN", "program": "dft", "energy_above_hull_meV_per_atom": 130, "magnetic_order": "none"}, "notes_on_the_results": {"notes": ["A reflectance is a flat surface's at normal incidence, and the colour is that of its mirror reflection in daylight. They and ε are means over polarisations. The film is free-standing, and the sunlight is AM1.5G. The sphere is far smaller than the wavelength, and a value for a range is a mean over photon energy.", "The crystal is so anisotropic that the film is calculated from the whole tensor of ε, and not from its mean. The film's value is the daylight that passes through flat grains which are much wider than the wavelength, averaged over all their orientations, for unpolarised light that falls face on. A single crystal 10 nm thick would pass 42 to 86%, depending on its orientation. A film whose grains are far smaller than its thickness would pass 72%, by Bruggeman's effective medium. We haven't tested either model of the grains against a measured film, and grains of a size between them can give a value outside both.", "The free electrons' plasma energy is 4.65 eV (5.7 across c and 0.0 along c). The plasmon is given for light polarised across c, where the crystal conducts best. With the transitions between bands, the lowest plasmon lies at 4.78 eV, where that polarisation's ε₁ rises through zero and ε₂, with the free electrons' part, is 0.17. By axis, the lowest plasmons are: 4.78 eV across c and none under 8 eV along c.", "Up to 8 eV, the mean ε₂ of the transitions between bands has local peaks of 11 at 1.1 eV and 3.5 at 7.4 eV. For light polarised across c, the ε₂ of the transitions between bands first reaches 1 at 0.65 eV. It stays under 1 from the plasmon up to 9.62 eV, which is a clear window of 4.83 eV.", "At 633 nm, by axis, ε is −9.5 + 2.2i across c and 2.9 + 0.00i along c. Depending on the polarisation, it reflects 88% across c and 7% along c, a contrast of 81 points.", "Between 0.5 and 5 eV, a small sphere of it in water absorbs with its most prominent peak at 2.87 eV, where its cross-section for each volume is 303 μm² per μm³ and ε is −3.5 + 0.67i for the polarisation that absorbs most. The sphere's plasmon needs ε₁ near −3.5 and a small ε₂.", "From 0.3 eV, the lowest energy that is looked at, to 4.57 eV the crystal is hyperbolic: ε₁ is negative for one polarisation and positive for another, and in both larger in size than ε₂. The loss matters least at 2.84 eV, where ε is −3.6 + 0.69i across c and 3.0 + 0.01i along c. Its upper end is set by the negative ε₁, and just beyond it ε is −0.19 + 0.20i across c."]}, "run_times": {"this_property": ["r²SCAN single point with independent-particle optics (7 atoms, 400 k-points, 200-point k-mesh for the optics, 87 bands, k·p interpolation between the k-points): 43 s on 4 vCPUs (Intel Xeon)."]}}